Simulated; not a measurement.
{"formula": "BaGa2Ge2O8", "space_group": "C2/c", "property": "electric field gradients and quadrupole couplings", "method": {"name": "r²SCAN", "program": "dft", "known_error": "In our tests on 74 crystals, 83 quadrupole couplings of various elements lay typically 10% from the measured ones, and within 25% four times in five, though small ones can be far off."}, "notes": ["The gradients are for atoms at rest. Vzz is the tensor's principal value of largest size. A coupling is the size of eQVzz/h, for the isotope's tabulated quadrupole moment Q (Stone, IAEA, INDC(NDS)-0833, 2021). A site's number counts its element's sites in the structure's order.", "The remaining notes are on the crystal's structure and ground state.", "A real form can lie above another if it is made at high pressure or temperature. DFT can also misrank two forms, as r²SCAN puts rutile above anatase, and hcp Co above bcc.", "The gap in r²SCAN is typically 20 to 30% too narrow, by our tests."], "caution": "Some of these results are doubtful; see the notes after them.", "structure": {"cell": {"a": 13.833, "b": 13.563, "c": 8.93, "beta": 101.08}, "sites": [["Ba", "8f", 0.1839, 0.2497, 0.2089], ["Ga", "8f", 0.0762, 0.1275, 0.5257], ["Ga", "8f", 0.134, 0.4319, 0.8858], ["Ge", "8f", 0.0769, 0.3651, 0.5183], ["Ge", "8f", 0.1419, 0.0706, 0.8964], ["O", "8f", 0.0501, 0.3714, 0.9937], ["O", "8f", 0.0572, 0.1218, 0.9974], ["O", "8f", 0.1043, 0.2486, 0.4527], ["O", "8f", 0.1203, 0.4357, 0.381], ["O", "8f", 0.1305, 0.0565, 0.3876], ["O", "8f", 0.1455, 0.3784, 0.7024], ["O", "8f", 0.146, 0.1237, 0.7202], ["O", "8f", 0.2487, 0.3792, 0.9973]], "relaxed_in": "r²SCAN", "starting_structure": "a measured one from the Crystallography Open Database"}, "values": {"sites": {"Ba": {"Vzz_1e21_V_per_m2": -7.34, "asymmetry": 0.58, "isotope": "137Ba", "quadrupole_coupling_size_MHz": 41.9, "highest_NQR_line_MHz": 22.1}, "Ga1": {"Vzz_1e21_V_per_m2": 2.98, "asymmetry": 0.5, "Vzz_axis": "at 82° to its shortest bond (to O)", "isotope": "69Ga", "quadrupole_coupling_size_MHz": 12.3, "highest_NQR_line_MHz": 6.42}, "Ga2": {"Vzz_1e21_V_per_m2": 4.8, "asymmetry": 0.79, "Vzz_axis": "at 84° to its shortest bond (to O)", "isotope": "69Ga", "quadrupole_coupling_size_MHz": 19.8, "highest_NQR_line_MHz": 10.9}, "Ge1": {"Vzz_1e21_V_per_m2": 2.34, "asymmetry": 0.83, "isotope": "73Ge", "quadrupole_coupling_size_MHz": 11.1, "highest_NQR_line_MHz": 1.74}, "Ge2": {"Vzz_1e21_V_per_m2": 4.52, "asymmetry": 0.93, "isotope": "73Ge", "quadrupole_coupling_size_MHz": 21.4, "highest_NQR_line_MHz": 3.31}, "O1": {"Vzz_1e21_V_per_m2": 10.1, "asymmetry": 0.56, "isotope": "17O", "quadrupole_coupling_size_MHz": 6.27, "highest_NQR_line_MHz": 1.78}, "O2": {"Vzz_1e21_V_per_m2": 9.94, "asymmetry": 0.56, "isotope": "17O", "quadrupole_coupling_size_MHz": 6.15, "highest_NQR_line_MHz": 1.75}, "O3": {"Vzz_1e21_V_per_m2": 8.4, "asymmetry": 0.45, "isotope": "17O", "quadrupole_coupling_size_MHz": 5.2, "highest_NQR_line_MHz": 1.51}, "O4": {"Vzz_1e21_V_per_m2": 9.55, "asymmetry": 0.77, "isotope": "17O", "quadrupole_coupling_size_MHz": 5.91, "highest_NQR_line_MHz": 1.62}, "O5": {"Vzz_1e21_V_per_m2": 9.51, "asymmetry": 0.72, "isotope": "17O", "quadrupole_coupling_size_MHz": 5.89, "highest_NQR_line_MHz": 1.63}, "O6": {"Vzz_1e21_V_per_m2": 10.5, "asymmetry": 0.51, "isotope": "17O", "quadrupole_coupling_size_MHz": 6.49, "highest_NQR_line_MHz": 1.86}, "O7": {"Vzz_1e21_V_per_m2": 10.4, "asymmetry": 0.49, "isotope": "17O", "quadrupole_coupling_size_MHz": 6.42, "highest_NQR_line_MHz": 1.85}, "O8": {"Vzz_1e21_V_per_m2": 9.01, "asymmetry": 0.66, "isotope": "17O", "quadrupole_coupling_size_MHz": 5.58, "highest_NQR_line_MHz": 1.56}}}, "ground_state": {"method": "r²SCAN", "program": "dft", "energy_above_hull_meV_per_atom": 16, "magnetic_order": "none"}, "notes_on_the_results": {"notes": ["By Löwdin's projections, Ga1's p orbital along the axis of Vzz holds 0.40 electrons, and the two across it 0.42 each on average; Ga2's p orbital along the axis of Vzz holds 0.40 electrons, and the two across it 0.42 each on average. These counts move charge from anions to cations, so they compare only between sites with like neighbours, and to about 0.03 electron. In our tests an imbalance of under 0.2 electron followed the gradient poorly.", "Where the asymmetry is near 1, Vzz's sign and axis say little.", "The remaining notes are on the crystal's structure and ground state.", "The crystal lies 16 meV per atom above another structure of this formula, a measured one (COD 2106905) in space group P2_1/c."]}, "run_times": {"this_property": ["r²SCAN single point with electric field gradients (52 atoms, 54 k-points): 31 s on 16 vCPUs (AMD EPYC).", "r²SCAN single point (52 atoms, 54 k-points): 49 s on 16 vCPUs (AMD EPYC).", "Together these used 21 vCPU-minutes."]}}